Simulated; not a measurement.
{"formula": "Ti3Ta2Ge3", "space_group": "P6_3/mcm", "property": "electric field gradients and quadrupole couplings", "method": {"name": "r²SCAN", "program": "dft", "known_error": "In our tests on 74 crystals, 83 quadrupole couplings of various elements lay typically 10% from the measured ones, and within 25% four times in five, though small ones can be far off."}, "notes": ["The gradients are for atoms at rest. Vzz is the tensor's principal value of largest size. A coupling is the size of eQVzz/h, for the isotope's tabulated quadrupole moment Q (Stone, IAEA, INDC(NDS)-0833, 2021).", "Spin–orbit coupling is left out, which can move the gradients at and beside Ta. In our tests it moved some heavy elements' by next to nothing, and Bi's in Bi₂Se₃ by over half."], "caution": "Some of these results are doubtful; see the notes after them.", "values": {"sites": {"Ti": {"Vzz_1e21_V_per_m2": -3.65, "asymmetry": 0.06, "Vzz_axis": "at right angles to c", "isotope": "49Ti", "quadrupole_coupling_size_MHz": 21.8, "highest_NQR_line_MHz": 4.67}, "Ta": {"Vzz_1e21_V_per_m2": -16.2, "asymmetry": 0.0, "isotope": "181Ta", "quadrupole_coupling_size_MHz": 1243, "highest_NQR_line_MHz": 266}, "Ge": {"Vzz_1e21_V_per_m2": 6.33, "asymmetry": 0.82, "isotope": "73Ge", "quadrupole_coupling_size_MHz": 30.0, "highest_NQR_line_MHz": 4.71}}}, "structure": {"cell": {"a": 7.62, "c": 5.305}, "sites": [["Ti", "6g", 0.2608, 0, 0.25], ["Ta", "4d", "1/3", "2/3", 0], ["Ge", "6g", 0.6192, 0, 0.25]], "relaxed_in": "r²SCAN", "starting_structure": "a guess, made by putting other elements into a structure that a learned potential had relaxed, and scaling its cell"}, "ground_state": {"method": "r²SCAN", "program": "dft", "energy_above_hull_meV_per_atom": 33, "magnetic_order": "none"}, "notes_on_the_results": {"notes": ["Among the atoms of Ti, Vzz lies along 3 different directions.", "At Ta and Ge, a coarser mesh of k-points may change the gradient by up to a quarter, or by 0.04 × 10²¹ V/m² where it is small.", "Where the asymmetry is near 1, Vzz's sign and axis say little."]}, "run_times": {"this_property": ["r²SCAN single point with electric field gradients (16 atoms, 972 k-points): 18 s on 16 vCPUs (AMD EPYC).", "r²SCAN single point with electric field gradients (16 atoms, 490 k-points): 25 s on 4 vCPUs (AMD EPYC).", "Together these used 6.5 vCPU-minutes."]}}